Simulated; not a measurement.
{"step": "a step that breaks F252–H253 and forms Si145–F252 and N150–H253, which the search gave in place of Si–N + HF → Si–F + H–N", "site": "one of the stack's own Si–N bonds", "place": "0.8 Å into the 4H-SiC from interface 1, 4H-SiC(11-20) under nitrided SiO₂", "stack": "nitrided SiO₂ on 4H-SiC(11-20)", "model": "The clean cell has 251 atoms and is 10.7 × 10.1 Å in the plane. It repeats 15 Å of 4H-SiC and 12 Å of amorphous SiO₂, with no vacuum. In the plane the 4H-SiC has r²SCAN's lattice constant (a = 3.078 Å). The film is one small, fully bonded network of about 2.3 g/cm³, which stands in for the glass. Each face has seven Si–O and one C–Si bonds to the film, with six threefold N atoms in place of C. The cell is one of 48 networks that were annealed by switching bonds under a model of springs, with four H atoms on chosen sorts of site. The learned potential PET-MAD relaxed the lowest, and r²SCAN chose among eight for a low energy, a clean gap, a small field in the channel and a usual density. The cell was aged until 47 anneals and pushes with PET-MAD proposed nothing that r²SCAN put 0.01 eV lower. r²SCAN then relaxed its atoms and its period. A real interface has many local structures, and this is only one.", "method": "Plane-wave PAW DFT in our DFT code, with waves that fade out about a cutoff of 510 eV and end at 561, the one k-point (¼, ¼, ¼) and 0.01 eV of Gaussian smearing. A model of springs sketched routes for this step, with its possible partners and the sides from which they meet. PET-MAD and another learned potential followed those, and proposed 2 routes. The meta-GGA r²SCAN took a single point at each one's top, and relaxed the ends of each, with all atoms free in a fixed lattice. It ran a climbing-image nudged elastic band of five inner images on 1 of them. The screened hybrid HSE06 then relaxed that route's ends and band again. The values in the double range-separated hybrid HISS are single points on HSE06's structures. The values in r²SCAN+rVV10 and the GGA RPBE are single points on r²SCAN's structures. The periodic images of each stage's fitted dipole are removed by this study's own model of layered dielectrics. Every functional's start, top and end were solved with a search for lower electronic states. This is one step at one site of one model, and another mechanism can be lower. The energies have no vibrations, tunnelling or temperature.", "known_errors": "Against 10 measured activation energies of H₂'s reaction with dangling bonds and of the H's loss, with zero-point terms, HSE06 was 0.35 eV off on average (16% of their size). That missed our marks, but beat predicting no change between like cases. The others' mean misses were: HISS 0.36 eV (17%), r²SCAN 0.39 eV (18%). At the Si and Ge of a channel, its barriers counted from H₂ in the gas were on average 0.33 eV too low (21%), and its energies to free an H atom 0.48 eV too high (18%). Some of the measured barriers count from H₂ dissolved in the oxide, which could move that first error by 0.1 eV (6%) either way. Those are all in Si, SiGe, SiC or SiO₂, and no other material's, passivant's or step's energy was checked. In 162 cases drawn at random, a wider search from another seed found a top over 0.1 eV lower in r²SCAN for 11, by up to 1.05 eV (65% of its barrier). In 124 cases, VASP's r²SCAN barrier on the same structures differed by 0.01 eV on average (0.9%).", "notes": ["The path was begun for the named step, so a more direct one between these ends can be much lower.", "In HSE06 and r²SCAN the step between the relaxed ends differs from its name, as Si145–N150 is bonded at both ends."], "conventions": "The reaction energy is the end's less the start's. Each is this route's own local minimum, with the reactants or the products side by side, and their lowest form can lie well under it. Atoms keep their numbers in the clean stack, but for added ones and the site's own H, which follow those, and z runs across the layers. Each near atom is given in one periodic image, so a bond may cross the cell's edge. An IAO charge is an atom's charge in our DFT code's intrinsic atomic orbitals.", "bonds_in_HSE06": {"broken": ["F252–H253"], "formed": ["Si145–F252", "N150–H253"]}, "barrier_eV": {"HSE06": 1.57, "HISS": 1.62, "r²SCAN": 1.55, "r²SCAN+rVV10": 1.54, "RPBE": 1.63}, "reverse_barrier_eV": {"HSE06": 1.08, "HISS": 1.19, "r²SCAN": 1.1, "r²SCAN+rVV10": 1.09, "RPBE": 0.96}, "reaction_energy_eV": {"HSE06": 0.49, "HISS": 0.44, "r²SCAN": 0.45, "r²SCAN+rVV10": 0.45, "RPBE": 0.66}, "eV over the neutral site alone and HF in the gas": {"start": {"HSE06": 0.18, "HISS": 0.12, "r²SCAN": -0.06, "r²SCAN+rVV10": -0.25, "RPBE": 0.58}, "top": {"HSE06": 1.75, "HISS": 1.74, "r²SCAN": 1.49, "r²SCAN+rVV10": 1.3, "RPBE": 2.21}, "end": {"HSE06": 0.67, "HISS": 0.55, "r²SCAN": 0.39, "r²SCAN+rVV10": 0.2, "RPBE": 1.24}}, "agreement_of_the_functionals": {"spread_of_the_barrier": "0.09 eV, or 6% of HSE06's barrier", "all_give_the_reaction_energy_one_sign": true}, "paths": {"HSE06": {"distance_along_it_angstrom": [0.0, 1.37, 2.63, 2.9, 3.61, 4.84, 5.84], "uncorrected_energy_eV": [0.0, 0.28, 0.67, 0.76, 0.97, 1.57, 0.49], "lengths_angstrom": {"Si145–N150": [1.77, 1.77, 1.78, 1.79, 1.81, 1.91, 2.1], "Si145–F252": [3.45, 3.15, 2.72, 2.59, 2.23, 1.91, 1.63], "N150–H253": [4.33, 3.81, 3.07, 2.92, 2.55, 1.45, 1.02], "F252–H253": [0.94, 0.93, 0.94, 0.94, 0.97, 1.05, 1.98]}}, "r²SCAN": {"distance_along_it_angstrom": [0.0, 0.97, 1.96, 2.84, 3.79, 4.86, 5.89], "uncorrected_energy_eV": [0.0, 0.15, 0.45, 0.72, 1.02, 1.55, 0.45], "lengths_angstrom": {"Si145–N150": [1.78, 1.77, 1.78, 1.79, 1.81, 1.91, 2.1], "Si145–F252": [3.44, 3.23, 3.03, 2.66, 2.16, 1.93, 1.64], "N150–H253": [4.31, 4.01, 3.45, 2.97, 2.46, 1.48, 1.03], "F252–H253": [0.94, 0.93, 0.93, 0.95, 0.98, 1.05, 1.99]}}}, "hydrogen's_vibrations_in_r²SCAN": {"moving_atoms_with_all_others_held": ["H253"], "harmonic_modes_per_cm": {"start": [531, 729, 3549], "top": ["131i", 1128, 1992], "end": [999, 1146, 3245]}, "zero_point_energy_to_add_eV": {"barrier": {"H": -0.105, "D": -0.074}, "reverse_barrier": {"H": -0.141, "D": -0.1}, "reaction_energy": {"H": 0.036, "D": 0.025}}}, "rates": {"about": "Estimates as (kT/h) exp(−barrier/kT), with any zero-point term above, and with no entropy or tunnelling. They are for atoms that already lie as at that end, so the supply of a reactant isn't in them. A barrier under 0.15 eV has none, nor has a path with no top between its ends, or an end that is held or that lies over a dip. The isotope ratio is from the harmonic partition functions of the modes above. An error of 0.1 eV is a factor of 18 at 125 °C, and of 6 at 400 °C.", "forward at 125 °C": {"log10_per_second": {"HSE06": -5.6, "HISS": -6.3, "r²SCAN": -5.4, "r²SCAN+rVV10": -5.2, "RPBE": -6.4}, "spread_in_decades": 1.2, "rate_over_that_with_D_for_every_moving_H": 2.9}, "forward at 400 °C": {"log10_per_second": {"HSE06": 2.2, "HISS": 1.8, "r²SCAN": 2.3, "r²SCAN+rVV10": 2.4, "RPBE": 1.7}, "spread_in_decades": 0.7, "rate_over_that_with_D_for_every_moving_H": 2.1}, "reverse at 125 °C": {"log10_per_second": {"HSE06": 1.0, "HISS": -0.4, "r²SCAN": 0.8, "r²SCAN+rVV10": 0.9, "RPBE": 2.6}, "spread_in_decades": 3.0, "rate_over_that_with_D_for_every_moving_H": 3.5}, "reverse at 400 °C": {"log10_per_second": {"HSE06": 6.1, "HISS": 5.3, "r²SCAN": 6.0, "r²SCAN+rVV10": 6.0, "RPBE": 7.0}, "spread_in_decades": 1.7, "rate_over_that_with_D_for_every_moving_H": 2.2}}, "electrons_in_HSE06": {"gap of 4H-SiC, eV": 3.13, "start": {"iao_charges": {"F252": -0.49, "H253": 0.46, "Si145": 1.47, "N150": -1.07}}, "top": {"iao_charges": {"F252": -0.45, "H253": 0.41, "Si145": 1.49, "N150": -1.04}}, "end": {"iao_charges": {"F252": -0.57, "H253": 0.32, "Si145": 1.54, "N150": -0.91}}}, "ends_in_HSE06": {"start": [{"atom": "F252", "bonds_angstrom": {"H253": 0.936}}, {"atom": "H253", "bonds_angstrom": {"F252": 0.936}}, {"atom": "Si145", "bonds_angstrom": {"O214": 1.64, "N146": 1.745, "N150": 1.774, "C130": 1.867}, "bond_angles_degrees": [103.9, 105.3, 106.3, 109.4, 111.1, 120.5]}, {"atom": "N150", "bonds_angstrom": {"Si149": 1.763, "Si131": 1.771, "Si145": 1.774}, "bond_angles_degrees": [112.7, 113.2, 119.1]}], "end": [{"atom": "F252", "bonds_angstrom": {"Si145": 1.633}}, {"atom": "H253", "bonds_angstrom": {"N150": 1.024}}, {"atom": "Si145", "bonds_angstrom": {"F252": 1.633, "O214": 1.647, "N146": 1.758, "C130": 2.013, "N150": 2.099}}, {"atom": "N150", "bonds_angstrom": {"H253": 1.024, "Si149": 1.798, "Si131": 1.798, "Si145": 2.099}, "bond_angles_degrees": [95.3, 103.8, 107.3, 113.9, 116.0, 117.0]}]}, "near_atoms_in_HSE06_angstrom": {"start": {"H253": [-1.57, 1.8, 1.87], "F252": [-2.35, 2.09, 1.44], "N150": [-0.01, -0.64, -1.35], "O251": [0.63, -0.56, 1.48], "Si145": [-1.62, 0.1, -1.27], "O222": [0.67, 2.08, 0.26], "Si149": [0.14, -2.38, -1.19], "Si170": [-0.17, -1.93, 1.76], "O215": [-0.34, -2.73, 0.35], "N146": [-1.48, 1.83, -1.44], "Si131": [0.98, 0.03, -2.66], "O214": [-2.59, -0.16, 0.03], "Si153": [0.09, 2.56, -1.19], "Si169": [2.21, -0.18, 1.58], "O243": [2.95, -0.27, 0.16], "Si171": [1.13, 2.38, 1.77], "O227": [-1.6, -1.68, 2.44], "O205": [-0.14, 2.16, 2.77], "C130": [-2.57, -0.64, -2.7], "N156": [1.72, -3.12, -1.4], "C138": [2.77, -0.6, -2.63], "C136": [-0.84, -3.11, -2.62], "C118": [0.12, -0.6, -4.22], "Si174": [-4.17, 0.25, 0.26], "Si133": [-2.5, 2.53, -2.69], "O241": [-3.02, 0.76, 3.75], "Si165": [-0.75, 3.33, 3.74], "O246": [-4.55, 1.84, 0.07], "O247": [-1.52, 4.34, 2.74], "O230": [-3.04, 4.69, 0.45], "Si186": [-2.96, 4.75, 2.08]}, "top, those over 0.1 Å from the start": {"H253": [0.0, 0.0, 0.0], "F252": [-0.77, 0.48, 0.53], "O251": [0.88, -0.74, 1.54], "Si145": [-1.7, 0.19, -1.11], "O222": [0.89, 2.22, 0.2], "Si170": [-0.04, -2.04, 1.81], "O214": [-2.85, -0.17, 0.0], "Si169": [2.4, -0.24, 1.64], "Si171": [1.26, 2.37, 1.77], "O227": [-1.46, -1.71, 2.48], "O205": [0.01, 2.09, 2.75], "Si174": [-4.37, 0.25, 0.26], "O241": [-3.1, 0.78, 3.62], "Si165": [-0.71, 3.22, 3.65], "O247": [-1.5, 4.15, 2.58]}, "end, those over 0.1 Å from the start": {"H253": [0.61, -0.35, -0.5], "F252": [-0.9, 0.46, 0.49], "N150": [0.14, -0.67, -1.35], "O251": [0.84, -0.69, 1.51], "Si145": [-1.7, 0.24, -0.92], "O222": [0.88, 2.17, 0.19], "Si170": [-0.08, -1.98, 1.78], "N146": [-1.51, 1.93, -1.38], "O214": [-2.96, -0.2, 0.03], "Si169": [2.38, -0.23, 1.62], "Si171": [1.23, 2.34, 1.76], "O205": [-0.01, 2.06, 2.75], "C130": [-2.52, -0.58, -2.56], "Si174": [-4.46, 0.26, 0.29], "O241": [-3.15, 0.78, 3.62], "Si165": [-0.73, 3.2, 3.65], "O246": [-4.69, 1.88, 0.13], "O247": [-1.51, 4.13, 2.58]}}, "run_times": ["r²SCAN relaxation in our DFT code (251 atoms): 35 s on 16 vCPUs (AMD EPYC).", "r²SCAN single point with a search for lower states in our DFT code, 4 runs (251 to 253 atoms): 76 to 295 s each on 16 vCPUs (AMD EPYC, Intel Xeon).", "sketches of the reaction's routes from a model of springs: 2 s on 2 vCPUs (Intel Xeon).", "searches for saddles and their ends with a learned potential, and not DFT (253 atoms): 18 s on one shared H100.", "r²SCAN single point in our DFT code, 2 runs (253 atoms): 31 to 40 s each on 16 vCPUs (AMD EPYC).", "r²SCAN relaxation of a reaction's end in our DFT code, 4 runs (253 atoms): 56 to 113 s each on 16 vCPUs (AMD EPYC, Intel Xeon).", "search of the reaction's routes with the learned potential PET-MAD (253 atoms): 1,074 s on 16 vCPUs (AMD EPYC).", "r²SCAN elastic band in our DFT code (253 atoms): 1,286 s on 16 vCPUs (Intel Xeon).", "HSE06 relaxation in our DFT code (251 atoms): 246 s on 16 vCPUs (AMD EPYC).", "HSE06 single point with a search for lower states in our DFT code (251 atoms): 25 s on one H200.", "HSE06 relaxation of a reaction's end in our DFT code, 2 runs (253 atoms): 14 to 16 s each on one H100.", "HSE06 elastic band in our DFT code (253 atoms): 82 s on one H100.", "HSE06 single point with a search for lower states in our DFT code, 3 runs (253 atoms): 28 to 35 s each on one H100.", "HISS single point with a search for lower states in our DFT code, 3 runs (253 atoms): 61 to 63 s each on one H100.", "HISS single point with a search for lower states in our DFT code (251 atoms): 45 s on one H200.", "RPBE single point with a search for lower states in our DFT code, 4 runs (251 to 253 atoms): 70 to 133 s each on 16 vCPUs (AMD EPYC, Intel Xeon).", "r²SCAN+rVV10 single point with a search for lower states in our DFT code, 4 runs (251 to 253 atoms): 65 to 129 s each on 16 vCPUs (AMD EPYC, AMD EPYC 9755).", "r²SCAN displacements of hydrogen in our DFT code, 3 runs (253 atoms): 147 to 264 s each on 16 vCPUs (AMD EPYC, Intel Xeon)."]}